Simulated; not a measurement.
{"formula": "ScPd7P2", "space_group": "I4/mmm", "property": "plasma frequency and Fermi velocity", "method": {"name": "r²SCAN", "program": "The DFT code and BoltzTraP2 26.3.1", "known_error": "In our tests on 28 metals, its plasma frequencies missed the measured ones by 13% in the median and were mostly too high, most of all in the magnets Fe and FeSn, at 1.7 and 2.6 times the measured."}, "notes": ["BoltzTraP2 interpolated the bands from 335 irreducible k-points. The sums over the Fermi surface are at 300 K, without spin–orbit coupling. The plasma frequency is Drude's, unscreened. All electrons are taken to have one mean free path λ, which isn't calculated. Correlations that make electrons heavier are left out."], "structure": {"cell": {"a": 3.972, "c": 19.484}, "sites": [["Sc", "2a", 0, 0, 0], ["Pd", "2b", 0, 0, 0.5], ["Pd", "4d", 0, 0.5, 0.25], ["Pd", "8g", 0, 0.5, 0.1048], ["P", "4e", 0, 0, 0.3266]], "relaxed_in": "r²SCAN", "starting_structure": "a calculated one from the Alexandria database"}, "values": {"plasma_frequency_eV": 4.17, "rms_fermi_velocity_1e5_m_per_s": 5.15, "resistivity_times_mean_free_path_1e-16_ohm_m2": 16.5, "lowest_plasma_frequency_eV": 3.64, "highest_plasma_frequency_eV": 4.41, "resistivity_times_mean_free_path_along_best_axis_1e-16_ohm_m2": 13.9, "resistivity_times_mean_free_path_along_worst_axis_1e-16_ohm_m2": 26.0}, "ground_state": {"method": "r²SCAN", "program": "dft", "energy_above_hull_meV_per_atom": 30, "magnetic_order": "none"}, "notes_on_the_results": {"notes": ["The plasma frequency is 4.41 eV in the ab plane and 3.64 along c, with a root mean square of 4.17. On their own k-mesh, these sums have 0.39 states per eV and atom at the Fermi level.", "The resistivity times λ is 13.9 × 10⁻¹⁶ Ω m² in the ab plane and 26.0 along c, with a harmonic mean of 16.5."]}, "run_times": {"this_property": ["r²SCAN single point with band energies (10 atoms, 288 k-points, bands at 65 k-points): 18 s on 4 vCPUs (AMD EPYC).", "r²SCAN single point with band energies, 4 runs (10 atoms, 288 k-points): from 11 s (bands at 157 k-points) to 18 s (bands at 320 k-points) on 16 vCPUs (AMD EPYC), summing to 57 s.", "BoltzTraP2, band interpolation and Boltzmann transport, 3 runs (10 atoms, 5 bands): from 7 s (65 irreducible k-points) to 9 s (157 irreducible k-points) on 4 vCPUs, summing to 24 s.", "Together these used 18 vCPU-minutes."]}}